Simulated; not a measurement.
{"formula": "Eu2Sn2O7", "space_group": "Fd-3m", "property": "band gap", "method": {"name": "HSE06, without phonons or spin–orbit coupling", "program": "dft", "known_error": "We have no test on trivalent europium, whose empty 4f level may set the gap, and in our tests on three chalcogenides of divalent europium, whose gaps start from 4f levels, HSE06 was 1 to 1.5 eV narrower than the measured gap."}, "notes": ["Spin–orbit coupling, which is left out, splits a partly filled f shell, and may change this gap markedly.", "The remaining notes are on the crystal's structure and ground state.", "r²SCAN puts Eu's filled 4f levels too high, which narrows the gap of a compound of divalent Eu or closes it, and its volume can be 5% too small. It also binds trivalent Eu too weakly, by about 0.6 eV for each Eu atom beyond its usual error, in our test against measurement.", "r²SCAN can choose the wrong magnetic order, or give one to a crystal that really has none."], "caution": "The crystal's structure or ground state is in some doubt; see the notes after the results.", "values": {"band_gap_eV": 3.05, "gap_type": "direct", "valence_top_at": "Γ", "conduction_bottom_at": "Γ", "least_direct_gap_eV": 3.05, "band_gap_with_spin_orbit_eV": null}, "structure": {"origin_choice": 2, "cell": {"a": 10.507}, "sites": [["Eu", "16c", 0, 0, 0], ["Sn", "16d", 0.5, 0.5, 0.5], ["O", "8a", 0.125, 0.125, 0.125], ["O", "48f", 0.4153, 0.125, 0.125]], "relaxed_in": "r²SCAN", "starting_structure": "a calculated one from the Materials Project"}, "ground_state": {"method": "r²SCAN", "program": "dft", "energy_above_hull_meV_per_atom": 0, "band_gap_eV": 0.45, "band_gap_with_spin_orbit_eV": 0.41, "magnetic_order": "ferromagnetic"}, "notes_on_the_results": {"notes": ["Both edges belong to the majority spin.", "HSE06 with spin–orbit coupling isn't set up here for magnets. The change that the coupling makes in r²SCAN would leave a gap of 3.01 eV, but what it does to this partly filled shell there needn't hold in HSE06.", "The remaining notes are on the crystal's structure and ground state.", "Its Eu has a moment of about 6 μB, which marks it as trivalent, or nearly so. The real trivalent ion has no moment in its ground state, since its orbital moment, which is left out here, cancels its spin. r²SCAN also puts its one empty majority-spin 4f level at or just above the Fermi level, which closes any real gap or makes it far too narrow."]}, "run_times": {"this_property": ["HSE06 single point with band energies (22 atoms, 3×3×3 k-mesh, bands at 3 k-points, spin-polarised): 47 s on 16 vCPUs (AMD EPYC)."]}}